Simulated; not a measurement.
{"formula": "PdAuSe4", "space_group": "C2/m", "property": "plasma frequency and Fermi velocity", "method": {"name": "r²SCAN", "program": "The DFT code and BoltzTraP2 26.3.1", "known_error": "In our tests on 28 metals, its plasma frequencies missed the measured ones by 13% in the median and were mostly too high, most of all in the magnets Fe and FeSn, at 1.7 and 2.6 times the measured."}, "notes": ["BoltzTraP2 interpolated the bands from 1214 irreducible k-points. The sums over the Fermi surface are at 300 K, without spin–orbit coupling. The plasma frequency is Drude's, unscreened. All electrons are taken to have one mean free path λ, which isn't calculated. Correlations that make electrons heavier are left out."], "caution": "The crystal's structure or ground state is in some doubt; see the notes after the results.", "structure": {"cell": {"a": 11.923, "b": 3.801, "c": 6.709, "beta": 124.31}, "sites": [["Pd", "2a", 0, 0, 0], ["Au", "2d", 0, 0.5, 0.5], ["Se", "4i", 0.1526, 0, 0.8489], ["Se", "4i", 0.3754, 0, 0.7019]], "relaxed_in": "r²SCAN", "starting_structure": "a calculated one from the Alexandria database"}, "values": {"plasma_frequency_eV": 4.83, "rms_fermi_velocity_1e5_m_per_s": 7.36, "resistivity_times_mean_free_path_1e-16_ohm_m2": 16.5, "lowest_plasma_frequency_eV": 3.02, "highest_plasma_frequency_eV": 5.65, "resistivity_times_mean_free_path_along_best_axis_1e-16_ohm_m2": 12.6, "resistivity_times_mean_free_path_along_worst_axis_1e-16_ohm_m2": 37.3}, "ground_state": {"method": "r²SCAN", "program": "dft", "energy_above_hull_meV_per_atom": 70, "magnetic_order": "none"}, "notes_on_the_results": {"notes": ["The plasma frequency is 5.65 eV at 18° from the normal to the ab plane, 5.38 along b and 3.02 at 18° from a, with a root mean square of 4.83. On their own k-mesh, these sums have 0.34 states per eV and atom at the Fermi level.", "The resistivity times λ is 12.6 × 10⁻¹⁶ Ω m² at 17° from the normal to the ab plane, 13.3 along b and 37.3 at 17° from a, with a harmonic mean of 16.5.", "The remaining notes are on the crystal's structure and ground state.", "Another structure of this formula, one built by analogy with a form of PdAuTe₄, in space group P2/m, lies 66 meV per atom below the crystal."]}, "run_times": {"this_property": ["r²SCAN single point with band energies (6 atoms, 320 k-points, bands at 164 k-points): 24 s on 4 vCPUs (Intel Xeon).", "r²SCAN single point with band energies, 4 runs (6 atoms, 320 k-points): from 13 s (bands at 320 k-points) to 21 s (bands at 1,214 k-points) on 16 vCPUs (Intel Xeon), summing to 65 s.", "BoltzTraP2, band interpolation and Boltzmann transport, 3 runs (6 atoms, 4 bands): from 7 s (164 irreducible k-points) to 9 s (1,214 irreducible k-points) on 4 vCPUs (AMD EPYC), summing to 23 s.", "Together these used 20 vCPU-minutes."]}}